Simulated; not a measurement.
{"formula": "Ag2F3", "space_group": "R-3c", "property": "optical response and colour of a metal", "method": {"name": "r²SCAN", "program": "dft", "known_error": "In our tests on 21 metals, its reflectance near 633 nm missed the measured one by 4 percentage points in the median, but by 19 to 28 in copper, TiN and AuAl₂, and in an earlier test by 38 in VN."}, "notes": ["The spectrum is that of independent particles, without local fields or spin–orbit coupling. The free electrons' damping isn't calculated, but taken as 0.1 eV. The transitions between bands are smeared by 0.1 eV, and their lifetimes, which would smooth peaks and dips, are left out.", "A reflectance is a flat surface's at normal incidence, and the colour is that of its mirror reflection in daylight. They and ε are means over polarisations. The film is free-standing and has that mean ε, and the sunlight is AM1.5G. The sphere is far smaller than the wavelength, and a value for a range is a mean over photon energy. The dip is the lowest clear local minimum from 390 to 750 nm, and its place is only rough.", "r²SCAN puts the filled d bands of Ag too high, so any transitions from them begin too low, in a true metal by some tenths of an eV. These are the figures of the magnetic order that is given, and can change much with that order. The plasma energy and colour can be far off if the moments are false.", "The lowest plasmon is taken as the first energy at which ε₁ rises through zero with an ε₂ under 2, or under 5 if that zero is sharp. The strongest peak of energy loss can lie far higher.", "The remaining notes are on the crystal's structure and ground state.", "Without a U, r²SCAN can turn an insulating oxide or halide with moments into a metal.", "r²SCAN can give a metal moments that are too large, or that the real one lacks, and can choose the wrong order."], "caution": "The crystal's structure or ground state is in some doubt; see the notes after the results.", "structure": {"cell": {"a": 5.686, "c": 16.345}, "sites": [["Ag", "12c", 0, 0, 0.1539], ["F", "18e", 0.3096, 0, 0.25]], "relaxed_in": "r²SCAN", "starting_structure": "a calculated one from the Materials Project"}, "values": {"unscreened_plasma_energy_of_free_electrons_eV": 1.68, "least_unscreened_plasma_energy_over_polarisations_eV": 1.56, "polarisation_of_plasmon_and_onset": "across c", "lowest_plasmon_eV": 1.37, "interband_onset_eV": null, "width_of_clear_window_above_plasmon_eV": 0.14, "reflectance_percent": {"450 nm": 3, "550 nm": 2, "633 nm": 11, "650 nm": 12}, "permittivity_at_633_nm": {"ε1": 0.49, "ε2": 1.3}, "dip_in_reflectance": {"wavelength_nm": 480, "reflectance_percent": 1}, "interband_ε2": {"0.5 eV": 15, "0.75 eV": 4.0, "1 eV": 2.4, "1.25 eV": 0.75, "1.5 eV": 0.85, "2 eV": 1.2, "3 eV": 0.14, "5 eV": 0.86}, "colour_CIELAB": {"L*": 26, "a*": 25, "b*": 12, "C*": 28}, "sunlight_absorbed_by_an_opaque_piece_percent": 71, "daylight_through_a_10_nm_film_percent": 93, "width_of_hyperbolic_range_eV": 0.07, "absorption_of_a_small_sphere_in_water_um2_per_um3": {"400 to 700 nm": 6.7, "700 to 1350 nm": 28}, "mean_interband_ε2_from_800_to_2500_nm": 3.2}, "ground_state": {"method": "r²SCAN", "program": "dft", "energy_above_hull_meV_per_atom": 54, "magnetic_order": "ferromagnetic"}, "notes_on_the_results": {"notes": ["The free electrons' plasma energy is 1.68 eV (1.7 across c and 1.6 along c). The plasmon is given for light polarised across c, where the crystal conducts best. With the transitions between bands, the lowest plasmon lies at 1.37 eV, where that polarisation's ε₁ rises through zero and ε₂, with the free electrons' part, is 0.43. By axis, the lowest plasmons are: 1.37 eV across c and 1.83 eV along c.", "Up to 8 eV, the mean ε₂ of the transitions between bands has local peaks of 2.0 at 1.7 eV, 1.5 at 3.6 eV and 1.1 at 4.8 eV. For light polarised across c, the ε₂ of the transitions between bands is already over 1 at 0.3 eV, the lowest energy that is looked at, so no onset is given. But it falls under 1 higher up. Counting only energies below 5 eV, it stays there longest from 2.11 eV, and that stretch ends at 3.36 eV. It stays under 1 from the plasmon up to 1.51 eV, which is a clear window of 0.14 eV.", "At 633 nm, depending on the polarisation, it reflects 10% across c and 13% along c, a contrast of 3 points.", "Between 0.5 and 5 eV, a small sphere of it in water absorbs with its most prominent peak at 1.28 eV, where its cross-section for each volume is 64 μm² per μm³ and ε is −3.4 + 0.83i for the polarisation that absorbs most. The sphere's plasmon needs ε₁ near −3.5 and a small ε₂.", "From 1.41 eV to 1.48 eV the crystal is hyperbolic: ε₁ is negative for one polarisation and positive for another, and in both larger in size than ε₂. The loss matters least at 1.46 eV, where ε is 1.1 + 0.71i across c and −0.89 + 0.55i along c. Its lower end is set by the positive ε₁, and just beyond it ε is 0.39 + 0.45i across c. Its upper end is set by the negative ε₁, and just beyond it ε is −0.56 + 0.71i along c.", "The remaining notes are on the crystal's structure and ground state.", "The Ag ions lie on a symmetry axis and, by a rough count from the net moment, may have their d level partly filled, and no run started from a Jahn–Teller distortion that alternates from ion to ion. So r²SCAN could have missed a gap that needs such a distortion, or an order of the orbitals or charges."]}, "run_times": {"this_property": ["r²SCAN single point with independent-particle optics (10 atoms, 675 k-points, 107 bands, k·p interpolation between the k-points, spin-polarised): 44 s on 16 vCPUs (AMD EPYC)."]}}